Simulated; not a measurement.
{"formula": "SrLa8Ir5", "space_group": "C2/m", "property": "electric field gradients and quadrupole couplings", "method": {"name": "r²SCAN", "program": "dft", "known_error": "These runs use's own PAW data, which differ from the ground state's."}, "notes": ["The gradients are for atoms at rest. Vzz is the tensor's principal value of largest size. A coupling is the size of eQVzz/h, for the isotope's tabulated quadrupole moment Q (Stone, IAEA, INDC(NDS)-0833, 2021). A site's number counts its element's sites in the structure's order.", "Spin–orbit coupling is left out, which can move the gradients at and beside Ir. In our tests it moved some heavy elements' by next to nothing, and Bi's in Bi₂Se₃ by over half."], "caution": "Some of these results are doubtful; see the notes after them.", "values": {"sites": {"Sr": {"Vzz_1e21_V_per_m2": 1.67, "asymmetry": 0.99, "isotope": "87Sr", "quadrupole_coupling_size_MHz": 12.3, "highest_NQR_line_MHz": 1.88}, "La1": {"Vzz_1e21_V_per_m2": 6.11, "asymmetry": 0.97, "isotope": "139La", "quadrupole_coupling_size_MHz": 30.5, "highest_NQR_line_MHz": 5.87}, "La2": {"Vzz_1e21_V_per_m2": 6.09, "asymmetry": 0.01, "isotope": "139La", "quadrupole_coupling_size_MHz": 30.3, "highest_NQR_line_MHz": 6.5}, "La3": {"Vzz_1e21_V_per_m2": -3.51, "asymmetry": 0.58, "isotope": "139La", "quadrupole_coupling_size_MHz": 17.5, "highest_NQR_line_MHz": 3.62}, "La4": {"Vzz_1e21_V_per_m2": -3.48, "asymmetry": 0.34, "isotope": "139La", "quadrupole_coupling_size_MHz": 17.3, "highest_NQR_line_MHz": 3.67}, "Ir1": {"Vzz_1e21_V_per_m2": -9.21, "asymmetry": 0.83, "Vzz_axis": "at 79° to its shortest bond (to La)", "isotope": "191Ir", "quadrupole_coupling_size_MHz": 182, "highest_NQR_line_MHz": 101}, "Ir2": {"Vzz_1e21_V_per_m2": -17.1, "asymmetry": 0.07, "Vzz_axis": "towards a neighbouring Ir", "isotope": "191Ir", "quadrupole_coupling_size_MHz": 337, "highest_NQR_line_MHz": 169}, "Ir3": {"Vzz_1e21_V_per_m2": -14.3, "asymmetry": 0.52, "Vzz_axis": "towards a neighbouring Ir", "isotope": "191Ir", "quadrupole_coupling_size_MHz": 282, "highest_NQR_line_MHz": 147}}}, "structure": {"cell": {"a": 21.924, "b": 4.277, "c": 10.386, "beta": 103.77}, "sites": [["Sr", "2a", 0, 0, 0], ["La", "4i", 0.0727, 0, 0.6536], ["La", "4i", 0.2569, 0, 0.338], ["La", "4i", 0.3214, 0, 0.0135], ["La", "4i", 0.403, 0, 0.6408], ["Ir", "2d", 0, 0.5, 0.5], ["Ir", "4i", 0.1665, 0, 0.5073], ["Ir", "4i", 0.2027, 0, 0.8205]], "relaxed_in": "r²SCAN", "starting_structure": "a calculated one from the Alexandria database"}, "ground_state": {"method": "r²SCAN", "program": "dft", "energy_above_hull_meV_per_atom": 15, "magnetic_order": "none"}, "notes_on_the_results": {"notes": ["By Löwdin's projections in the DFT code, Ir1's d orbitals hold 8.18 electrons, and dxy + dx²−y² − (dxz + dyz)/2 − dz² is −0.02, with z along the axis of Vzz; Ir2's d orbitals hold 8.15 electrons, and dxy + dx²−y² − (dxz + dyz)/2 − dz² is +0.01, with z along the axis of Vzz; Ir3's d orbitals hold 8.13 electrons, and dxy + dx²−y² − (dxz + dyz)/2 − dz² is +0.04, with z along the axis of Vzz. These counts move charge from anions to cations, so they compare only between sites with like neighbours, and to about 0.03 electron. A positive imbalance makes Vzz more positive, but uneven p orbitals, which aren't counted, often outweigh it.", "The gradient at Ir1, Ir2 and Ir3 is less sure than the known error says.", "At Sr, La1, La2, La3 and La4, a coarser mesh of k-points may change the gradient by up to a quarter, or by 0.04 × 10²¹ V/m² where it is small.", "Where the asymmetry is near 1, Vzz's sign and axis say little."]}, "run_times": {"this_property": ["r²SCAN single point with electric field gradients (14 atoms, 450 k-points): 63 s on 16 vCPUs (Intel Xeon).", "r²SCAN single point with electric field gradients on a coarser k-mesh as a check (14 atoms, 192 k-points): 2.9 min on 4 vCPUs (Intel Xeon).", "r²SCAN single point (14 atoms, 192 k-points): 36 s on 16 vCPUs (AMD EPYC).", "Together these used 38 vCPU-minutes."]}}